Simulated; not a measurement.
{"formula": "Y2PdAu8", "space_group": "Immm", "property": "electric field gradients and quadrupole couplings", "method": {"name": "r²SCAN", "program": "our DFT code", "known_error": "These runs use's own PAW data, which differ from the ground state's."}, "notes": ["The gradients are for atoms at rest. Vzz is the tensor's principal value of largest size. A coupling is the size of eQVzz/h, for the isotope's tabulated quadrupole moment Q (Stone, IAEA, INDC(NDS)-0833, 2021). A site's number counts its element's sites in the structure's order.", "Spin–orbit coupling is left out, which can move the gradients at and beside Au. In our tests it moved some heavy elements' by next to nothing, and Bi's in Bi₂Se₃ by over half."], "caution": "Some of these results are doubtful; see the notes after them.", "structure": {"cell": {"a": 4.902, "b": 6.799, "c": 12.936}, "sites": [["Y", "4i", 0, 0, 0.294], ["Pd", "2a", 0, 0, 0], ["Au", "4h", 0, 0.2179, 0.5], ["Au", "4j", 0.5, 0, 0.1626], ["Au", "8l", 0, 0.2968, 0.1284]], "relaxed_in": "r²SCAN", "starting_structure": "a calculated one from the Alexandria database"}, "values": {"sites": {"Y": {"Vzz_1e21_V_per_m2": 4.98, "asymmetry": 0.83}, "Pd": {"Vzz_1e21_V_per_m2": -2.35, "asymmetry": 0.91, "isotope": "105Pd", "quadrupole_coupling_size_MHz": 37.5, "highest_NQR_line_MHz": 10.1}, "Au1": {"Vzz_1e21_V_per_m2": 7.65, "asymmetry": 0.18, "Vzz_axis": "along c", "isotope": "197Au", "quadrupole_coupling_size_MHz": 101, "highest_NQR_line_MHz": 50.9}, "Au2": {"Vzz_1e21_V_per_m2": -11.4, "asymmetry": 0.57, "Vzz_axis": "along c", "isotope": "197Au", "quadrupole_coupling_size_MHz": 151, "highest_NQR_line_MHz": 79.3}, "Au3": {"Vzz_1e21_V_per_m2": -18.0, "asymmetry": 0.76, "Vzz_axis": "towards a neighbouring Pd", "isotope": "197Au", "quadrupole_coupling_size_MHz": 239, "highest_NQR_line_MHz": 130}}}, "ground_state": {"method": "r²SCAN", "program": "our DFT code", "energy_above_hull_meV_per_atom": 87, "magnetic_order": "none"}, "notes_on_the_results": {"notes": ["By Löwdin's projections in our DFT code, Au1's d orbitals hold 9.73 electrons, and dxy + dx²−y² − (dxz + dyz)/2 − dz² is +0.04, with z along the axis of Vzz; Au2's d orbitals hold 9.71 electrons, and dxy + dx²−y² − (dxz + dyz)/2 − dz² is 0.00, with z along the axis of Vzz; Au3's d orbitals hold 9.67 electrons, and dxy + dx²−y² − (dxz + dyz)/2 − dz² is +0.03, with z along the axis of Vzz. These counts move charge from anions to cations, so they compare only between sites with like neighbours, and to about 0.03 electron. A positive imbalance makes Vzz more positive, but uneven p orbitals, which aren't counted, often outweigh it.", "The gradient at Pd is what is left of large parts that cancel. In our repeats of gradients over 0.3 × 10²¹ V/m² that passed our other checks, our DFT code's and VASP's sizes differed by over a quarter at 3 of 36 sites of Pd.", "The gradient at Au1, Au2 and Au3 is less sure than the known error says. Those of linear gold(I) were 11 to 38% too small, and those of square-planar gold(III) up to 1.9 mm/s off, most of all where the measured one is near zero.", "At Y and Pd, a coarser mesh of k-points may change the gradient by up to a quarter, or by 0.04 × 10²¹ V/m² where it is small.", "Where the asymmetry is near 1, Vzz's sign and axis say little.", "The remaining notes are on the crystal's structure and ground state.", "The crystal's relaxation began in space group C2/m with 11 atoms in the primitive cell, and ended within 0.03 Å of the higher symmetry of space group Immm."]}, "run_times": {"this_property": ["Our DFT code, r²SCAN single point with electric field gradients (11 atoms, 960 k-points): 82 s on 16 vCPUs (Intel Xeon).", "Our DFT code, r²SCAN single point with electric field gradients on a coarser k-mesh as a check (11 atoms, 400 k-points): 70 s on 4 vCPUs (Intel Xeon).", "Our DFT code, r²SCAN single point (11 atoms, 400 k-points): 42 s on 16 vCPUs (Intel Xeon).", "Together these used 38 vCPU-minutes."]}}